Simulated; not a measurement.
{"material": "amorphous C₅₈Si₁₆N₁₄H₁₂ at 2.920 g/cm³", "family": "covalent amorphous films", "design": {"base": "C", "second": "H", "second_percent": 12, "third": "N", "third_percent": 14, "fourth": "Si", "fourth_percent": 16, "packing": 98}, "nominal_atomic_percent": {"C": 58.0, "H": 12.0, "N": 14.0, "Si": 16.0}, "method": "One cell of this glass, which learned potentials quenched from the melt and DFT then relaxed. One cell's values scatter about the glass's. Springs hindered gas molecules from forming while it was hot, and where there is Si they also hinder any O from bonding to C or H. The density is an input. So fast a quench leaves far more dangling bonds than a real film has, and the composition may really crystallise or unmix. VASP then calculated the cells in r²SCAN+rVV10 at one k-point, without spin. A learned potential proposes how the ions follow a strain or a field, and directions in which it slides are pinned. That can leave one cell's modulus a fifth too high. The moduli are Voigt's averages, an upper bound. Neighbours are counted within 0.4 Å of the sum of their covalent radii but not across four-membered rings, and their means are over the atoms other than hydrogen. The mean bond length averages each kind of bond's median, and leaves out bonds to hydrogen. The formation energy is from the elements' crystals and molecules, with no correction. The electrons' responses are plain r²SCAN's. The spectrum is of independent electrons on a finer mesh, with the empty bands raised by HSE06's shift. The index is at 633 nm, from ε∞ in a finite field, with that spectrum's dispersion.", "check_against_measurements": {"summary": "Against measurements on deposited films, at their measured densities, this method's mean error, and its root-mean-square error in a change, were: Young's modulus 15% high and 31% (9 cases, and 4 with no value); index 31% high and 76% (10 cases, and 7 with no value); dielectric constant κ 4% low and 23% (13 cases, and 1 with no value). Over amorphous materials of all sorts, they were 1% high and 2% for 50 bond lengths, and 1% high and 13% for 53 coordination numbers. The index did no better than predicting no change. No formation energy or thermal conductivity was compared.", "properties": {"Young's modulus": {"bar": "missed, with an error in a change of 31%, against a bar of 22% and 143% for predicting no change", "least_change_taken_as_resolved": "37%"}, "dielectric constant κ": {"bar": "missed, with an error in a change of 23%, against a bar of 15% and 40% for predicting no change", "least_change_taken_as_resolved": "27%"}, "mean bond length": {"bar": "missed, with an error in a change of 2.7% among films, against a bar of 2% and 22% for predicting no change", "least_change_taken_as_resolved": "4%"}, "mean coordination number": {"bar": "missed, with an error in a change of 13% (15% among films), against a bar of 10% and 69% for predicting no change", "least_change_taken_as_resolved": "17%"}}, "failed": {"refractive index": "an error in a change of 76%, against a bar of 3.5% and 18% for predicting no change"}}, "atoms_in_the_cell": {"C": 62, "H": 13, "N": 15, "Si": 17}, "density_g_per_cm3": 2.92, "youngs_modulus_gpa": 359.015, "mean_coordination": 3.5, "mean_bond_length_angstrom": 1.605, "formation_energy_ev_per_atom": 0.15, "pressure_gpa": 12.097, "bulk_modulus_gpa": 241.625, "shear_modulus_gpa": 143.335, "hse06_gap_between_levels_at_gamma_ev": 0.199, "failures": ["It gave no response to a field. Its gap in r²SCAN is under 0.25 eV, which is too narrow for a finite field."], "structure_from_the_learned_potential": {"cubic_cell_side_angstrom": 9.367, "positions_angstrom": {"C": [[5.658, 1.467, 3.812], [6.191, 3.127, 8.005], [4.037, 6.118, 1.664], [3.208, 8.048, 6.036], [3.65, 1.401, 6.773], [3.956, 6.29, 0.214], [9.268, 8.726, 3.572], [0.04, 9.345, 5.875], [9.146, 9.234, 2.305], [3.705, 8.489, 1.664], [5.397, 0.484, 2.823], [0.817, 7.168, 1.381], [2.33, 0.716, 6.541], [1.025, 5.57, 5.151], [7.088, 2.597, 6.86], [1.436, 5.978, 0.559], [4.108, 0.069, 2.669], [1.247, 0.916, 5.727], [8.294, 1.075, 2.434], [3.326, 1.673, 4.134], [4.531, 2.269, 4.07], [4.862, 3.68, 4.135], [8.54, 0.052, 4.62], [2.247, 2.547, 4.252], [6.57, 2.804, 5.504], [0.436, 7.488, 3.799], [1.359, 7.825, 7.472], [3.667, 6.876, 6.788], [6.96, 7.28, 2.977], [3.755, 7.174, 3.889], [4.6, 7.694, 7.826], [5.197, 4.817, 6.438], [3.165, 8.797, 0.353], [2.31, 6.478, 7.625], [4.943, 3.943, 7.638], [5.812, 4.035, 5.225], [0.385, 7.833, 6.241], [3.597, 8.79, 8.32], [8.172, 1.435, 4.006], [4.211, 5.823, 5.929], [3.8, 7.239, 2.401], [1.687, 5.029, 1.657], [3.833, 4.678, 3.793], [2.667, 6.264, 9.05], [3.448, 8.315, 4.716], [2.674, 4.052, 2.048], [2.409, 3.903, 3.653], [9.115, 2.569, 4.482], [3.185, 0.203, 3.853], [3.931, 5.932, 4.568], [6.796, 1.876, 4.431], [1.127, 5.493, 2.767], [1.105, 2.02, 4.795], [2.508, 8.779, 7.167], [0.687, 6.922, 5.05], [1.119, 4.694, 3.926], [0.692, 6.763, 2.665], [5.421, 8.871, 7.214], [4.504, 0.602, 7.828], [9.29, 3.756, 3.462], [0.339, 8.491, 1.143], [4.029, 4.821, 2.272]], "H": [[5.994, 5.464, 6.845], [2.788, 4.014, 6.34], [1.557, 1.668, 2.624], [2.161, 0.04, 3.518], [6.439, 8.925, 7.557], [6.777, 3.757, 8.675], [4.27, 1.438, 5.889], [5.431, 8.884, 6.112], [0.378, 3.263, 2.595], [4.768, 4.61, 8.483], [7.311, 1.534, 7.0], [8.21, 4.702, 5.42], [8.811, 0.358, 6.713]], "N": [[7.825, 5.625, 0.751], [7.127, 6.92, 5.704], [6.818, 7.807, 1.735], [0.557, 0.875, 8.705], [2.425, 2.923, 8.781], [6.942, 3.425, 1.875], [1.87, 1.575, 1.671], [8.95, 5.525, 7.575], [4.634, 2.419, 0.95], [9.055, 3.32, 0.169], [0.695, 3.381, 7.008], [6.941, 1.043, 0.284], [7.839, 7.805, 8.417], [7.024, 5.93, 3.227], [5.131, 6.864, 8.924]], "Si": [[1.166, 5.086, 6.859], [2.96, 2.657, 0.991], [5.296, 3.458, 2.166], [3.367, 3.101, 7.356], [8.276, 6.969, 6.971], [6.827, 6.95, 0.225], [7.953, 2.292, 1.058], [5.506, 1.712, 8.992], [6.909, 8.294, 4.591], [9.126, 5.067, 9.21], [6.782, 0.173, 1.755], [1.652, 0.321, 0.639], [9.352, 8.616, 8.709], [0.792, 2.535, 8.473], [7.892, 4.756, 2.311], [6.939, 5.466, 4.87], [8.619, 3.304, 6.122]]}}, "structure_relaxed_by_dft": {"cubic_cell_side_angstrom": 9.367, "positions_angstrom": {"C": [[5.721, 1.466, 3.915], [6.17, 3.054, 7.939], [4.056, 6.127, 1.658], [3.183, 8.029, 6.034], [3.607, 1.372, 6.82], [3.956, 6.28, 0.21], [9.273, 8.707, 3.549], [0.029, 9.316, 5.859], [9.175, 9.217, 2.268], [3.75, 8.524, 1.699], [5.419, 0.505, 2.888], [0.902, 7.176, 1.372], [2.31, 0.686, 6.565], [1.015, 5.577, 5.147], [6.908, 2.296, 6.831], [1.475, 5.973, 0.558], [4.129, 0.094, 2.732], [1.254, 0.871, 5.71], [8.328, 1.072, 2.401], [3.379, 1.684, 4.217], [4.586, 2.264, 4.205], [4.903, 3.679, 4.099], [8.521, 0.022, 4.588], [2.289, 2.548, 4.293], [6.773, 2.966, 5.448], [0.506, 7.508, 3.794], [1.343, 7.795, 7.478], [3.641, 6.844, 6.787], [6.97, 7.331, 2.996], [3.754, 7.185, 3.875], [4.564, 7.648, 7.824], [5.195, 4.805, 6.392], [3.265, 8.947, 0.412], [2.3, 6.436, 7.622], [4.942, 3.905, 7.583], [5.875, 4.122, 5.174], [0.379, 7.821, 6.239], [3.573, 8.741, 8.342], [8.222, 1.423, 3.956], [4.192, 5.809, 5.907], [3.861, 7.253, 2.406], [1.685, 5.019, 1.652], [3.828, 4.677, 3.795], [2.681, 6.201, 9.031], [3.423, 8.311, 4.722], [2.677, 4.05, 2.067], [2.419, 3.901, 3.671], [9.182, 2.492, 4.467], [3.203, 0.227, 3.896], [3.923, 5.93, 4.553], [6.892, 1.956, 4.358], [1.087, 5.473, 2.756], [1.146, 1.971, 4.773], [2.486, 8.742, 7.187], [0.714, 6.928, 5.058], [1.115, 4.679, 3.931], [0.767, 6.779, 2.66], [5.384, 8.832, 7.252], [4.462, 0.574, 7.854], [9.305, 3.722, 3.524], [0.396, 8.483, 1.127], [4.009, 4.838, 2.274]], "H": [[5.949, 5.481, 6.845], [2.713, 4.016, 6.361], [1.511, 1.746, 2.641], [2.177, 0.121, 3.54], [6.387, 8.872, 7.649], [6.849, 3.709, 8.497], [4.239, 1.452, 5.934], [5.428, 8.873, 6.149], [0.355, 3.274, 2.608], [4.788, 4.561, 8.442], [6.691, 1.23, 6.796], [8.345, 4.856, 5.329], [8.787, 0.362, 6.684]], "N": [[7.84, 5.66, 0.778], [7.091, 6.977, 5.722], [6.826, 7.838, 1.735], [0.555, 0.882, 8.709], [2.373, 2.969, 8.774], [6.972, 3.452, 1.852], [1.861, 1.623, 1.704], [8.926, 5.563, 7.595], [4.632, 2.478, 0.952], [9.041, 3.331, 0.162], [0.552, 3.37, 6.987], [6.914, 1.048, 0.284], [7.828, 7.841, 8.427], [7.074, 5.979, 3.232], [5.126, 6.817, 8.909]], "Si": [[1.091, 5.047, 6.849], [2.953, 2.677, 0.979], [5.329, 3.526, 2.153], [3.328, 3.094, 7.357], [8.246, 6.992, 6.969], [6.832, 6.962, 0.239], [7.949, 2.294, 1.038], [5.478, 1.721, 9.009], [6.841, 8.33, 4.588], [9.116, 5.082, 9.222], [6.779, 0.202, 1.766], [1.684, 0.388, 0.645], [9.363, 8.615, 8.714], [0.742, 2.54, 8.448], [7.922, 4.785, 2.326], [7.081, 5.5, 4.884], [8.487, 3.009, 6.114]]}}, "run_times": ["melt and quenches on learned NEPs in LAMMPS, and an anneal on PET-MAD-S 1.6, 6 runs (107 to 110 atoms): 4,668 to 5,433 s each on 4 vCPUs (AMD EPYC, Intel Xeon).", "r²SCAN+rVV10 relaxation in VASP, 5 runs (107 to 110 atoms): 325 to 360 s each on 16 vCPUs (AMD EPYC, Intel Xeon).", "r²SCAN response to a field in VASP, with no result, 2 runs: 38 to 3,162 s each on 16 vCPUs (AMD EPYC).", "r²SCAN+rVV10 elastic constants in VASP, 5 runs (107 to 110 atoms): 350 to 865 s each on 16 vCPUs (AMD EPYC, Intel Xeon).", "HSE06 levels in VASP, 4 runs (107 to 110 atoms): 60 to 371 s each on 16 vCPUs (Intel Xeon).", "r²SCAN optical spectrum in VASP, 4 runs (107 to 110 atoms): 185 to 371 s each on 16 vCPUs (AMD EPYC).", "r²SCAN response to a field in VASP, 2 runs (107 to 110 atoms): 920 to 1,318 s each on 16 vCPUs (AMD EPYC).", "r²SCAN+rVV10 force constants in VASP, with no result: 316 s on 16 vCPUs (AMD EPYC).", "r²SCAN+rVV10 force constants in VASP (110 atoms): 596 s on 16 vCPUs (AMD EPYC)."]}